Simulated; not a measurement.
{"formula": "Tl3Ni2F7", "space_group": "Cmmm", "property": "band gap", "method": {"name": "HSE06, without phonons or spin–orbit coupling, but for the values that name the coupling", "program": "dft", "known_error": "In our tests on 44 magnetic insulators of 3d metals, HSE06 missed the measured gap, mostly an edge of absorption, by 0.7 eV on average, and was usually too wide."}, "notes": ["Whether the gap is direct is judged in the zone of the magnetic cell, which is twice as large as the crystal's primitive cell and folds its bands.", "Excitations within a partly filled d shell can absorb light far below this gap.", "That is with the moments along c, and is only an estimate, since a magnet's band edges may be other states in the two methods.", "The remaining notes are on the crystal's structure and ground state.", "r²SCAN+U+rVV10 can choose the wrong magnetic order, or give one to a crystal that really has none."], "values": {"band_gap_eV": 4.05, "gap_type": "indirect, but nearly direct", "least_direct_gap_eV": 4.06, "band_gap_with_spin_orbit_eV": 3.92, "sizes_of_the_largest_moments_within_atomic_spheres_μB": {"Ni": 1.74}}, "structure": {"cell": {"a": 4.054, "b": 21.994, "c": 4.011}, "sites": [["Tl", "2a", 0, 0, 0], ["Tl", "4i", 0, 0.1863, 0], ["Ni", "4j", 0, 0.4068, 0.5], ["F", "2c", 0.5, 0, 0.5], ["F", "4i", 0, 0.4059, 0], ["F", "4j", 0, 0.0942, 0.5], ["F", "4j", 0, 0.3175, 0.5]], "relaxed_in": "r²SCAN+U+rVV10 (U = 2.4 eV on Ni)", "starting_structure": "a calculated one from the Alexandria database"}, "ground_state": {"method": "r²SCAN+U+rVV10", "program": "dft", "energy_above_hull_meV_per_atom": 7, "band_gap_eV": 3.36, "band_gap_with_spin_orbit_eV": 3.23, "magnetic_order": "antiferromagnetic"}, "notes_on_the_results": {"notes": ["The gap with spin–orbit coupling is HSE06's, less the 0.13 eV that the coupling takes from the gap in r²SCAN+U+rVV10 on this structure."]}, "run_times": {"this_property": ["HSE06 single point with band energies (24 atoms, 18 k-points, bands at 3 k-points, spin-polarised): 38 s on 16 vCPUs (AMD EPYC)."]}}